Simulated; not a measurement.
{"formula": "CsOs2O6", "space_group": "Fd-3m", "property": "relaxed structure and ground state", "method": {"name": "LDA", "program": "dft", "in_general": "The crystal is relaxed with density functional theory in a plane-wave PAW code, using LDA, the local density approximation, with spin. DFT starts from a learned potential's guess (PET-MAD or PET-OMat) where that lies near the starting structure, and from the starting structure too where the guess goes far. A few collinear magnetic orders are tried wherever a moment survives, and the relaxation keeps the starting symmetry unless such an order lowers it. All this is at 0 K, for perfectly ordered crystals, without zero-point energy, spin–orbit coupling, a Hubbard U or long-range dispersion forces.", "caveats": ["Its PAW files were made for PBE, and in tests two programs' LDA formation energies typically differed by 0.01 eV per atom, and by 0.02 in oxides."]}, "structure": {"origin_choice": 2, "cell": {"a": 10.05}, "sites": [["Cs", "8a", 0.125, 0.125, 0.125], ["Os", "16d", 0.5, 0.5, 0.5], ["O", "48f", 0.4358, 0.125, 0.125]], "relaxed_in": "LDA", "starting_structure": "a calculated one from the Materials Project", "before_relaxation": {"space_group": "Fd-3m", "origin_choice": 2, "cell": {"a": 10.191}, "sites": [["Cs", "8a", 0.125, 0.125, 0.125], ["Os", "16d", 0.5, 0.5, 0.5], ["O", "48f", 0.436, 0.125, 0.125]]}}, "values": {"volume_Å3_per_atom": 14.1, "density_g_per_cm3": 7.97, "formation_energy_eV_per_atom": -1.571, "band_gap_eV": 0.0, "magnetic_order": "none"}, "notes_on_the_results": {"notes": ["Relaxed CsOs₂O₆: space group Fd-3m, 18 atoms in the primitive cell, 14.10 Å³ per atom, 7.97 g/cm³", "Neighbours: Cs has 18 O (6 at 3.12 and 12 at 3.61 Å). Os has 6 O at 1.89 Å [OsO₆ octahedron]. O has 2 Os at 1.89 Å (140° apart) and 3 Cs (1 at 3.12 and 2 at 3.61 Å). The shortest Os–Os distance is 3.55 Å.", "Formation energy: −1.571 eV per atom, from bcc Cs (space group Im-3m), hcp Os (space group P6_3/mmc) and O₂ molecules.", "Magnetism: no moments. No lower state came from starting with parallel or opposed spins.", "Band gap (LDA): none, as the valence and conduction bands overlap, by at least 0.54 eV. The density of states at the Fermi level, averaged over about 0.1 eV, is 0.28 per eV per atom."]}, "run_times": {"this_calculation": ["LDA single point, 9 runs: from 5 s (18 atoms, 4×4×4 k-mesh, spin-polarised, light settings) to 63 s (36 atoms, 32 k-points, spin-polarised, light settings) on 4 vCPUs, summing to 4.0 min.", "LDA relaxation (18 atoms, 6×6×6 k-mesh, 5 steps): 28 s on 4 vCPUs (Intel Xeon).", "LDA single point with band energies, 3 runs (18 atoms, 6×6×6 k-mesh): from 8 s (bands at 10 k-points) to 25 s (bands at 45 k-points) on 4 vCPUs (Intel Xeon), summing to 44 s.", "LDA single point with band energies (18 atoms, 6×6×6 k-mesh, bands at 133 k-points): 8 s on 16 vCPUs (AMD EPYC).", "Together these used 23 vCPU-minutes."]}}